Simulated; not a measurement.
{"formula": "YbNiSi2", "space_group": "Cmcm", "property": "orbital make-up of the electronic states", "method": {"name": "r²SCAN, with Löwdin's projections of the states", "program": "our DFT code", "known_error": "In our tests on 61 crystals, our DFT code and VASP agreed within 0.05 eV on a centre and 1 point on a share nine times in ten, but another choice of orbitals often changes a share by 10 to 60% of itself, and typically moves a centre by 0.1 eV, or by 0.3 for an early metal's d and 0.7 for a metal's p."}, "notes": ["Our DFT code projects the states on free atoms' orbitals, made orthogonal by Löwdin's method, and our own script averages over energy, so counts and shares are approximate.", "A shell's centre is the mean energy of the middle 80% of its filled states, over all its element's atoms, and its marks are the means around their 10% and 90% points. Its count includes its share of the bonds, so a formally empty shell has one too.", "Energies are from the Fermi level, and states are counted down to −12 eV, or −17 for Yb 5d and Si 3p. A shell may have gaps between its marks, so its centre is a mean and needn't be a level. Weight in a distant band can pull a mark far out, and the centre too.", "Densities of states are of both spins, and are converged to about 5%, except beside narrow peaks and in dips. Those at the Fermi level are averaged over about 0.1 eV, so beside a steep edge they take in its tail.", "The rest of the states lies in shells that aren't named, such as most elements' outer s, or in no orbital, as between the atoms. Most metals' empty p shells aren't projected on, so their neighbours' counts and shares take in part of that weight.", "The d shell of Yb is wide enough to take in part of the neighbours' states, so its weight in the filled states and at the Fermi level can be too high.", "These states are calculated without spin–orbit coupling, which would split Yb 4f.", "The remaining notes are on the crystal's structure and ground state.", "r²SCAN binds trivalent Yb too weakly, by about 0.6 eV for each Yb atom beyond its usual error, and divalent YbCl₂ by 0.4, in our tests against measurement. It also puts Yb's filled 4f levels too high, which narrows the gap of a compound of divalent Yb or closes it."], "caution": "The crystal's structure or ground state is in some doubt; see the notes after the results.", "structure": {"cell": {"a": 3.994, "b": 16.379, "c": 3.91}, "sites": [["Yb", "4c", 0, 0.1072, 0.25], ["Ni", "4c", 0, 0.3223, 0.25], ["Si", "4c", 0, 0.459, 0.25], ["Si", "4c", 0, 0.7506, 0.25]], "relaxed_in": "r²SCAN", "starting_structure": "a calculated one from the Materials Project"}, "values": {"filled_shells": {"Yb 5d": {"electrons_per_atom": 2.2, "centre_eV": -3.94, "lower_mark_eV": -9.8, "upper_mark_eV": -0.6}, "Yb 4f": {"electrons_per_atom": 13.6, "centre_eV": -0.38, "lower_mark_eV": -0.5, "upper_mark_eV": -0.3}, "Ni 3d": {"electrons_per_atom": 8.9, "centre_eV": -2.66, "lower_mark_eV": -4.2, "upper_mark_eV": -1.3}, "Si 3p": {"electrons_per_atom": 2.9, "centre_eV": -3.67, "lower_mark_eV": -7.6, "upper_mark_eV": -0.9}}, "states_at_the_fermi_level_per_eV_per_atom": 0.59, "mean_states_per_eV_per_atom_in_ranges_from_the_fermi_level": {"−1.5 to 0 eV": 2.73, "−0.3 to 0 eV": 2.04, "0 to 0.3 eV": 0.48, "0 to 1.5 eV": 0.33}, "shares_at_the_fermi_level_percent": {"Yb 4f": 45, "Si 3p": 20, "Yb 5d": 15, "Ni 3d": 14, "the rest": 6}, "states_at_the_fermi_level_per_eV_per_atom_of_its_element": {"Yb 5d": 0.36, "Yb 4f": 1.06, "Ni 3d": 0.32, "Si 3p": 0.23}}, "ground_state": {"method": "r²SCAN", "program": "our DFT code", "energy_above_hull_meV_per_atom": 0, "magnetic_order": "none"}, "notes_on_the_results": {"notes": ["Within 1.5 eV of the Fermi level the density of states, per eV and atom and averaged over about 0.1 eV, is highest (12.85) at −0.40 eV. It stays above half of that from −0.47 to −0.28 eV. Within 1.5 eV of the Fermi level it is lowest (0.20) at +1.20 eV.", "The remaining notes are on the crystal's structure and ground state.", "Spin–orbit coupling takes the ground state's density of states at the Fermi level from 0.59 to 1.02 per eV per atom. So large a change may come from a sharp peak, and is then unreliable."]}, "run_times": {"this_property": ["Our DFT code, r²SCAN single point with density of states (8 atoms, 9×9×9 k-mesh, 17×17×17 k-mesh for the density of states): 33 s on 16 vCPUs (AMD EPYC)."]}}